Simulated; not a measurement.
{"material": "amorphous SiO₂/largely crystalline HfO₂ with an oxide layer of 75% Tc and 25% Zr", "family": "dipole layers between amorphous silica and largely crystalline hafnia", "design": {"dopant": "Tc", "codopant": "Zr", "share": 25}, "added_cations_1e14_per_cm2": {"Tc": 5.44, "Zr": 1.81}, "method": "Learned potentials made this structure. NEP89 quenched the two films, and PET-MAD relaxed them, and then, with every mass set to 25 u, melted the middle of the stack at 5000 K, held it at 3200 K for 4.5 ps, cooled it to 1400 K in 9 ps and then to 100 K, and relaxed it. r²SCAN at 500 eV (PAW, Γ point, dipole correction) then relaxed it for up to 12 steps, towards 0.12 eV/Å. Atoms tagged 0 stayed where the potentials put them, and those tagged 2 moved as one body. The undoped stacks' and crystalline oxides' values were calculated beforehand in the DFT code, with the same PAW files. A threshold shift is the vacuum step of a blank, which is the same stack with a layer of HfO₂, less this stack's. In trials with Tc alone, no chain of bonds joined the silica to the hafnia in 8 of 11 cells. The shift of such a cell is that of two separate faces with the oxide between them, and not of a bonded gate stack.", "check_against_measurements": "This method missed its check: for six elements, differences between mean shifts were 0.32 V off, where 0.25 was allowed and predicting no change gives 0.44. That supports a large change's direction, and not its size. The other quantities are unchecked. No measured shift was compared for Tc. No measured shift was compared for Zr.", "limits": "There is no silicon channel, gate metal or fixed charge, and the layer was put at the interface by hand. The potentials have no explicit long-range electrostatics. PET-MAD's energies favour large dipoles more than r²SCAN's do, so it probably exaggerates differences between layers. The slab's free faces can set its gap. The melt's height is fixed by an assumed volume for each oxide, which the added thickness mostly repeats.", "note": "This is one small glass. Its step scatters from glass to glass by 0.6 to 1.2 V, depending on the layer, so only the mean of many is a prediction. A state's shares are as the DFT code divides it among the atoms, and another division would give other shares.", "zero_of_the_shifts": "The blank only adds HfO₂ to HfO₂, which should shift nothing, yet its vacuum step lies 0.26 ± 0.05 V from that of the stack with no layer, for an unknown cause. So the zero of these shifts is unsure by about that much, and those from the blank were mostly more negative than the measured ones. This layer's mean shift is negative from the blank and positive from the stack with no layer, so the calculation doesn't show which way it moves a threshold.", "r2SCAN": {"vacuum_step_hafnia_less_silica_eV": -2.073, "slab_gap_eV": 2.025, "highest_filled_state_shares": {"O": 0.95, "Si": 0.04, "Hf": 0.0, "Tc": 0.0, "Zr": 0.01}, "lowest_empty_state_shares": {"O": 0.47, "Si": 0.0, "Hf": 0.01, "Tc": 0.5, "Zr": 0.01}, "threshold_shift_V": 1.097, "largest_force_left_eV_per_angstrom": 0.392, "dopants": {"Tc": {"effective_coordination_number": 3.98, "oxygen_bond_angstrom": 1.724, "share_of_its_oxygens_on_Si": 0.0, "share_of_its_oxygens_on_Hf": 0.5}, "Zr": {"effective_coordination_number": 5.21, "oxygen_bond_angstrom": 2.082, "share_of_its_oxygens_on_Si": 0.18, "share_of_its_oxygens_on_Hf": 0.64}}, "Si_O_Si_bridges": 47, "oxygens_on_one_Si": 2, "O_O_bonds": 0}, "structure_from_the_learned_potentials": {"cell_angstrom": [10.5, 10.5, 32.0], "elements": "O O O O O O Si O Si Si Si O O O O O Si Si Si O O O O O O Si Si Si O O O Si O O O O Si O O O O Si O O O O Si Si O O Si Si O O Si O O O O O Si Si Si Si O O O Si O O O Si O O Hf O O Hf O Hf O O O Hf O Hf O O O O Hf O Hf Hf Hf Hf O O O O O O Hf O O O Hf O Hf O O O O Hf O O Hf Hf O O O Hf O O Hf O Hf O O O Hf Hf O O O Hf Hf O O O O Hf O O Tc O O O Tc O O O O O O O O Tc O Tc O O Tc O O O O Zr O O O Zr O O O O Tc", "tags": "101110011011010001010010011000100001011110010000100011110011111001010101211122122221221112212111211211222111121122221212211221122111221221112221111111111111111111111111111111111", "positions_angstrom": [[7.809, 2.607, 10.027], [5.072, 6.774, 6.662], [4.023, 4.236, 10.627], [8.255, 4.256, 12.015], [1.009, 8.398, 12.142], [7.881, 7.636, 6.324], [1.552, 8.604, 6.667], [6.306, 5.126, 9.156], [4.728, 5.296, 9.656], [4.148, 9.952, 6.499], [7.956, 0.004, 11.8], [5.103, 6.76, 10.333], [2.979, 3.093, 6.569], [1.642, 0.46, 12.243], [3.766, 5.393, 8.391], [9.77, 1.144, 8.756], [4.413, 2.364, 6.8], [5.306, 9.222, 13.129], [8.202, 1.289, 9.16], [5.926, 3.124, 11.96], [1.189, 4.68, 8.151], [5.832, 3.13, 6.492], [3.451, 2.445, 12.484], [2.469, 7.542, 7.532], [9.342, 5.638, 5.603], [1.048, 6.841, 11.729], [3.223, 0.873, 12.059], [9.357, 4.074, 6.05], [6.7, 7.83, 8.516], [0.802, 9.751, 7.53], [1.146, 6.554, 10.108], [0.252, 5.694, 9.012], [4.373, 0.968, 5.952], [9.897, 6.681, 8.011], [2.63, 5.498, 6.068], [7.89, 6.629, 10.714], [3.447, 0.871, 8.954], [7.873, 1.529, 12.374], [0.598, 9.866, 10.097], [4.441, 4.987, 13.102], [10.119, 6.154, 12.166], [7.42, 2.819, 6.772], [1.883, 1.278, 8.77], [3.704, 0.661, 10.52], [0.444, 3.66, 5.962], [4.423, 2.023, 8.389], [1.805, 4.212, 6.694], [0.62, 0.262, 8.77], [6.733, 9.582, 12.378], [3.784, 10.035, 8.092], [9.432, 7.019, 6.471], [6.34, 7.835, 6.938], [4.205, 10.396, 12.89], [9.7, 4.872, 9.918], [6.633, 6.682, 9.689], [2.353, 6.327, 12.552], [8.34, 2.939, 5.364], [7.462, 1.465, 7.705], [5.755, 1.51, 16.449], [4.68, 7.766, 12.708], [4.434, 3.697, 12.108], [8.967, 5.478, 11.233], [3.803, 6.498, 13.299], [3.541, 6.37, 7.117], [8.438, 3.956, 7.448], [7.804, 0.046, 10.149], [2.795, 9.296, 5.794], [7.472, 2.894, 11.594], [5.598, 9.187, 6.374], [9.482, 10.044, 12.173], [0.24, 7.899, 5.928], [0.536, 9.865, 11.709], [7.763, 3.034, 24.618], [0.098, 5.207, 17.827], [4.667, 6.604, 22.317], [9.905, 9.971, 16.762], [7.762, 10.035, 24.618], [3.924, 1.28, 25.115], [6.143, 1.074, 22.756], [1.258, 6.529, 26.21], [7.806, 1.282, 26.575], [10.29, 6.531, 24.816], [10.29, 3.031, 24.818], [1.112, 6.51, 22.051], [2.553, 4.78, 26.586], [1.259, 3.029, 26.211], [1.601, 2.763, 18.351], [4.462, 2.895, 21.262], [5.105, 7.418, 20.431], [7.806, 4.782, 26.573], [6.513, 3.029, 26.205], [8.913, 8.3, 22.933], [9.176, 4.78, 25.102], [8.356, 1.23, 20.313], [7.851, 6.5, 22.407], [2.721, 9.945, 22.447], [0.112, 1.28, 26.631], [1.689, 0.069, 18.182], [2.87, 6.376, 21.41], [5.366, 1.279, 26.636], [6.314, 5.204, 22.229], [1.21, 8.488, 22.712], [1.259, 10.029, 26.211], [0.112, 4.781, 26.632], [2.512, 6.533, 24.629], [9.129, 5.031, 22.954], [2.798, 3.194, 22.528], [6.408, 2.051, 20.258], [1.053, 1.25, 19.825], [10.289, 10.03, 24.819], [5.433, 7.308, 18.134], [10.416, 5.35, 20.566], [5.037, 10.03, 24.823], [6.513, 6.529, 26.204], [2.553, 1.283, 26.587], [5.366, 8.279, 26.636], [9.683, 6.693, 19.059], [9.176, 1.28, 25.103], [8.5, 8.05, 18.251], [2.511, 3.034, 24.628], [7.764, 6.534, 24.618], [10.156, 9.399, 21.658], [0.089, 7.742, 20.572], [2.554, 8.282, 26.584], [3.925, 8.28, 25.113], [1.486, 2.815, 21.099], [10.161, 3.751, 21.584], [5.366, 4.78, 26.636], [7.805, 8.281, 26.572], [5.265, 10.371, 19.409], [7.085, 9.848, 22.663], [6.908, 8.262, 19.303], [0.112, 8.279, 26.633], [5.037, 3.03, 24.823], [2.862, 6.242, 18.833], [6.513, 10.029, 26.205], [9.177, 8.28, 25.102], [7.988, 5.399, 18.195], [3.494, 8.541, 17.562], [6.355, 7.916, 22.657], [5.037, 6.529, 24.821], [3.924, 4.779, 25.114], [2.511, 10.036, 24.628], [2.907, 8.755, 20.187], [0.921, 9.374, 17.119], [1.051, 0.342, 21.749], [8.839, 0.443, 22.304], [2.258, 4.454, 16.221], [0.982, 3.857, 17.128], [8.217, 2.911, 21.662], [7.932, 1.135, 18.19], [5.484, 4.375, 17.456], [7.408, 9.746, 20.618], [10.465, 2.987, 16.114], [1.709, 9.231, 15.641], [7.65, 3.888, 15.901], [0.662, 7.813, 17.878], [3.714, 7.642, 19.113], [3.389, 1.276, 23.082], [7.065, 0.522, 16.776], [6.46, 9.41, 17.221], [6.544, 6.477, 15.886], [6.911, 5.039, 16.872], [3.162, 0.768, 20.561], [3.9, 8.393, 23.005], [4.21, 2.182, 18.435], [9.959, 10.436, 19.857], [6.326, 3.017, 22.278], [3.796, 6.824, 14.902], [5.548, 9.161, 14.734], [7.98, 6.895, 20.436], [4.967, 7.88, 16.11], [1.184, 4.583, 22.782], [7.976, 0.517, 15.376], [3.989, 4.738, 23.068], [9.889, 2.466, 19.888], [4.675, 1.446, 19.836]]}, "structure_after_r2SCAN": {"cell_angstrom": [10.5, 10.5, 32.0], "elements": "O O O O O O Si O Si Si Si O O O O O Si Si Si O O O O O O Si Si Si O O O Si O O O O Si O O O O Si O O O O Si Si O O Si Si O O Si O O O O O Si Si Si Si O O O Si O O O Si O O Hf O O Hf O Hf O O O Hf O Hf O O O O Hf O Hf Hf Hf Hf O O O O O O Hf O O O Hf O Hf O O O O Hf O O Hf Hf O O O Hf O O Hf O Hf O O O Hf Hf O O O Hf Hf O O O O Hf O O Tc O O O Tc O O O O O O O O Tc O Tc O O Tc O O O O Zr O O O Zr O O O O Tc", "tags": "101110011011010001010010011000100001011110010000100011110011111001010101211122122221221112212111211211222111121122221212211221122111221221112221111111111111111111111111111111111", "positions_angstrom": [[7.824, 2.605, 10.029], [5.072, 6.774, 6.662], [4.112, 4.123, 10.545], [8.256, 4.245, 12.013], [1.029, 8.369, 12.136], [7.881, 7.636, 6.324], [1.552, 8.604, 6.667], [6.34, 5.118, 9.079], [4.771, 5.243, 9.611], [4.148, 9.952, 6.499], [7.978, -0.019, 11.796], [5.13, 6.69, 10.333], [2.979, 3.093, 6.569], [1.656, 0.42, 12.256], [3.766, 5.393, 8.391], [9.77, 1.144, 8.756], [4.413, 2.364, 6.8], [5.316, 9.184, 13.111], [8.202, 1.289, 9.16], [5.957, 3.017, 11.978], [1.189, 4.68, 8.151], [5.832, 3.13, 6.492], [3.46, 2.406, 12.461], [2.469, 7.542, 7.532], [9.342, 5.638, 5.603], [1.046, 6.823, 11.699], [3.233, 0.832, 12.054], [9.357, 4.074, 6.05], [6.7, 7.83, 8.516], [0.802, 9.751, 7.53], [1.134, 6.572, 10.083], [0.252, 5.694, 9.012], [4.373, 0.968, 5.952], [9.897, 6.681, 8.011], [2.63, 5.498, 6.068], [7.896, 6.604, 10.697], [3.447, 0.871, 8.954], [7.956, 1.507, 12.373], [0.612, 9.863, 10.096], [4.492, 4.945, 12.978], [10.124, 6.139, 12.155], [7.42, 2.819, 6.772], [1.883, 1.278, 8.77], [3.707, 0.626, 10.516], [0.444, 3.66, 5.962], [4.423, 2.023, 8.389], [1.805, 4.212, 6.694], [0.62, 0.262, 8.77], [6.744, 9.566, 12.375], [3.784, 10.035, 8.092], [9.432, 7.019, 6.471], [6.34, 7.835, 6.938], [4.22, 10.362, 12.894], [9.714, 4.855, 9.917], [6.646, 6.656, 9.663], [2.363, 6.26, 12.457], [8.34, 2.939, 5.364], [7.462, 1.465, 7.705], [5.533, 0.955, 16.177], [4.678, 7.733, 12.68], [4.473, 3.617, 12.046], [8.971, 5.459, 11.222], [3.81, 6.421, 13.189], [3.541, 6.37, 7.117], [8.438, 3.956, 7.448], [7.808, 0.043, 10.15], [2.795, 9.296, 5.794], [7.507, 2.861, 11.602], [5.598, 9.187, 6.374], [9.493, 9.986, 12.162], [0.24, 7.899, 5.928], [0.551, 9.835, 11.703], [7.565, 2.382, 24.329], [0.103, 4.61, 17.416], [4.525, 5.932, 22.06], [9.772, 9.181, 16.159], [7.565, 9.384, 24.33], [3.727, 0.629, 24.826], [5.999, 0.424, 22.453], [1.061, 5.878, 25.922], [7.609, 0.631, 26.286], [10.093, 5.88, 24.528], [10.092, 2.38, 24.53], [0.986, 5.874, 21.752], [2.356, 4.128, 26.298], [1.062, 2.378, 25.922], [1.447, 2.186, 18.067], [4.292, 2.387, 21.024], [5.03, 6.788, 20.168], [7.608, 4.13, 26.285], [6.316, 2.377, 25.916], [8.756, 7.655, 22.612], [8.979, 4.129, 24.814], [8.135, 0.654, 20.029], [7.708, 5.872, 22.094], [2.528, 9.225, 22.227], [-0.085, 0.628, 26.342], [1.383, -0.5, 17.784], [2.751, 5.774, 21.12], [5.169, 0.627, 26.347], [6.166, 4.566, 21.938], [1.003, 7.831, 22.472], [1.062, 9.377, 25.922], [-0.085, 4.13, 26.344], [2.315, 5.882, 24.34], [8.968, 4.417, 22.661], [2.608, 2.54, 22.24], [6.288, 1.676, 20.013], [0.801, 0.662, 19.456], [10.091, 9.378, 24.531], [5.368, 6.736, 17.883], [10.318, 4.728, 20.248], [4.84, 9.378, 24.534], [6.316, 5.877, 25.915], [2.356, 0.632, 26.299], [5.168, 7.627, 26.347], [9.71, 6.061, 18.697], [8.979, 0.629, 24.814], [8.565, 7.486, 17.993], [2.314, 2.383, 24.339], [7.566, 5.882, 24.329], [10.011, 8.741, 21.288], [0.076, 7.132, 20.214], [2.356, 7.631, 26.296], [3.728, 7.628, 24.825], [1.19, 2.061, 20.953], [9.977, 3.14, 21.291], [5.169, 4.128, 26.347], [7.608, 7.63, 26.284], [5.145, 10.296, 18.754], [6.924, 9.192, 22.336], [6.926, 7.593, 18.967], [-0.086, 7.627, 26.344], [4.84, 2.378, 24.534], [2.736, 5.928, 18.59], [6.316, 9.377, 25.916], [8.979, 7.628, 24.814], [7.989, 4.908, 17.723], [3.548, 8.206, 17.436], [6.201, 7.26, 22.382], [4.84, 5.877, 24.533], [3.727, 4.128, 24.826], [2.314, 9.384, 24.34], [2.953, 8.348, 20.077], [0.797, 8.757, 16.676], [0.998, -0.426, 21.26], [8.675, -0.264, 21.963], [2.536, 3.964, 16.191], [1.114, 3.326, 16.779], [8.115, 2.213, 21.506], [7.74, 0.669, 17.873], [5.69, 3.814, 16.611], [7.101, 9.15, 20.26], [10.823, 2.535, 15.542], [1.779, 8.682, 15.317], [7.982, 3.773, 15.177], [0.657, 7.202, 17.47], [3.69, 7.236, 18.934], [3.201, 0.599, 22.733], [6.883, 0.016, 16.488], [6.513, 8.846, 17.082], [6.609, 6.226, 15.537], [7.075, 4.668, 16.253], [2.945, 0.546, 19.854], [3.742, 7.717, 22.742], [4.19, 2.284, 18.133], [9.701, 9.84, 19.538], [6.191, 2.389, 22.026], [3.761, 6.625, 14.801], [5.56, 9.056, 14.721], [7.946, 6.238, 20.123], [5.018, 7.574, 15.962], [1.028, 3.966, 22.48], [7.873, 0.139, 15.154], [3.791, 4.112, 22.805], [9.658, 1.89, 19.567], [4.494, 1.237, 19.387]]}, "run_times": ["melt and quench of 2 cells with the learned potential PET-MAD, 64 runs (177 atoms): 2,389 to 5,946 s each on 4 vCPUs (AMD EPYC, Intel Xeon).", "r²SCAN relaxation, 128 runs (177 atoms): 175 to 1,146 s each on 16 vCPUs (AMD EPYC, Intel Xeon).", "HSE06 single point, 2 runs (177 atoms): 829 to 1,433 s each on 16 vCPUs (AMD EPYC, Intel Xeon)."]}